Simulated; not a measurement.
{"formula": "Cu2Zn(SO3)2·2H2O", "space_group": "P2_1/c", "property": "refractive index and optical absorption", "method": {"name": "r²SCAN by independent particles, moved to HSE06's gap, without excitons, local fields, phonons or spin–orbit coupling", "program": "dft", "known_error": "In our tests on 54 crystals with direct gaps over 1.2 eV, it missed the refractive index measured below the gap by 3% on average, while Abbe numbers were about a quarter too high, and absorption near the edge was often only half the measured."}, "notes": ["Coordinates of k are in the reciprocal axes of the conventional cell.", "The remaining notes are on the crystal's structure and ground state.", "r²SCAN binds monovalent Cu in oxides too weakly against divalent Cu and the metal, by about 0.1 eV for each Cu atom in our test against measurement. So it makes Cu₂O unstable against CuO and Cu, though the real one is stable.", "r²SCAN puts Cu's and Ag's filled d levels too high, so such a compound's gap is typically 0.8 to 1.5 eV too narrow, and can close."], "values": {"refractive_index_at_long_wavelengths": 1.78, "electronic_permittivity": 3.17, "refractive_index_at_589_nm": 1.81, "refractive_index_at_589_nm_by_polarisation": {"at 52° from c": 1.78, "at 19° from a": 1.79, "along b": 1.86}, "birefringence_at_long_wavelengths": 0.074, "birefringence_at_589_nm": 0.082, "abbe_number": 40, "onset_of_direct_absorption_at_1_per_μm_eV": 5.71, "onset_above_band_gap_eV": 0.19, "onset_of_direct_absorption_at_10_per_μm_eV": 5.78, "direct_absorption_at_589_nm_per_μm": 0, "efficiency_of_an_ideal_solar_cell_0.5_μm_thick_by_direct_absorption_percent": 0.0}, "structure": {"cell": {"a": 5.607, "b": 7.781, "c": 9.621, "beta": 123.03}, "sites": [["Cu", "4e", 0.1924, 0.1202, 0.4521], ["Zn", "2a", 0, 0, 0], ["H", "4e", 0.504, 0.6109, 0.6253], ["H", "4e", 0.4757, 0.5873, 0.3545], ["S", "4e", 0.1274, 0.632, 0.8644], ["O", "4e", 0.0404, 0.242, 0.5851], ["O", "4e", 0.0491, 0.1424, 0.825], ["O", "4e", 0.3999, 0.731, 0.9244], ["O", "4e", 0.4302, 0.5147, 0.6551]], "relaxed_in": "r²SCAN", "starting_structure": "a measured one from the Crystallography Open Database"}, "ground_state": {"method": "r²SCAN", "program": "dft", "energy_above_hull_meV_per_atom": 89, "magnetic_order": "none"}, "notes_on_the_results": {"notes": ["Every transition is moved up by 1.51 eV, which makes the least direct gap 5.67 eV, as in HSE06. The band gap in HSE06 is 5.51 eV, and without phonons nothing is absorbed between the two.", "The transition across r²SCAN's least direct gap, at the zone-boundary point k = (0, 0.5, 0.5), is forbidden or nearly so: its Kane energy 2|p|²/m is under 0.01 eV. The first transition at that point whose mean Kane energy is 1 eV or more lies 0.06 eV higher.", "The polarisations' onsets lie close together: their spread, from where one reaches 1 per μm to where all do, is 0.05 eV.", "Up to 13 eV, the mean ε₂, smoothed by 0.1 eV, has peaks of 3.5 at 6.5 eV and 2.9 at 10.2 eV.", "The onsets share the error of HSE06's gap. In our tests on crystals other than halides to which it gave 4 to 6 eV, HSE06 missed 14 measured band gaps by 0.4 eV on average, nearly always too narrow, and 28 edges of absorption by as much, either way."]}, "run_times": {"this_property": ["HSE06 single point with band energies (34 atoms, 16 k-points, bands at 6 k-points): 28 s on 16 vCPUs (AMD EPYC).", "r²SCAN single point with independent-particle optics (34 atoms, 48 k-points, 24-point k-mesh for the optics, 199 bands, k·p interpolation between the k-points): 34 s on 16 vCPUs (AMD EPYC).", "r²SCAN single point with independent-particle optics (34 atoms, 48 k-points, 1 k-point for the optics, 53 empty bands): 19 s on 16 vCPUs (AMD EPYC).", "Together these used 22 vCPU-minutes."]}}